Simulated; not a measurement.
{"formula": "Na4P2S6", "space_group": "C2/m", "property": "orbital make-up of the electronic states", "method": {"name": "r²SCAN, with Löwdin's projections of the states", "program": "our DFT code", "known_error": "In our tests on 61 crystals, our DFT code and VASP agreed within 0.05 eV on a centre and 1 point on a share nine times in ten, but another choice of orbitals often changes a share by 10 to 60% of itself, and typically moves a centre by 0.1 eV, or by 0.3 for an early metal's d and 0.7 for a metal's p."}, "notes": ["Our DFT code projects the states on free atoms' orbitals, made orthogonal by Löwdin's method, and our own script averages over energy, so counts and shares are approximate.", "A shell's centre is the mean energy of the middle 80% of its filled states, over all its element's atoms, and its marks are the means around their 10% and 90% points. Its count includes its share of the bonds, so a formally empty shell has one too.", "Energies are from the valence-band top, and states are counted down to −17 eV. A shell may have gaps between its marks, so its centre is a mean and needn't be a level. Weight in a distant band can pull a mark far out, and the centre too.", "The shares of the highest filled and the lowest empty state are means over any states that are degenerate with them. Those within 0.3 eV can differ, since a flatter band nearby can outweigh that state.", "The remaining notes are on the crystal's structure and ground state.", "The gap in r²SCAN is typically 20 to 30% too narrow, by our tests."], "caution": "Some of these results are doubtful; see the notes after them.", "structure": {"cell": {"a": 6.747, "b": 11.214, "c": 7.53, "beta": 107.03}, "sites": [["Na", "4g", 0, 0.1627, 0], ["Na", "4h", 0, 0.3159, 0.5], ["P", "4i", 0.4457, 0, 0.8421], ["S", "4i", 0.2947, 0, 0.2426], ["S", "8j", 0.2232, 0.3488, 0.2314]], "relaxed_in": "r²SCAN", "starting_structure": "a calculated one from the Materials Project"}, "values": {"filled_shells": {"P 3p": {"electrons_per_atom": 2.9, "centre_eV": null, "lower_mark_eV": null, "upper_mark_eV": -3.0}, "S 3p": {"electrons_per_atom": 4.8, "centre_eV": -1.94, "lower_mark_eV": -5.2, "upper_mark_eV": -0.5}}, "shares_within_0.3_eV_of_the_valence_band_top_percent": {"S 3p": 99, "the rest": 1}, "shares_within_0.3_eV_of_the_conduction_band_bottom_percent": {"S 3p": 30, "P 3p": 14, "the rest": 56}, "shares_of_the_highest_filled_state_percent": {"S 3p": 99, "the rest": 1}, "shares_of_the_lowest_empty_state_percent": {"S 3p": 21, "P 3p": 17, "the rest": 62}}, "ground_state": {"method": "r²SCAN", "program": "our DFT code", "energy_above_hull_meV_per_atom": 0, "magnetic_order": "none"}, "notes_on_the_results": {"notes": ["Part of P 3p lies far down, among the s bands, which pull its lower mark down to −12.6 eV, and can pull its centre too, which comes out at −6.92 eV, so neither is given as a value.", "The rest of the states lies in shells that aren't named, such as most elements' outer s, or in no orbital, as between the atoms. At the conduction-band bottom it is so large that the named shells are a poor description. Most metals' empty p shells aren't projected on, so their neighbours' counts and shares take in part of that weight.", "The remaining notes are on the crystal's structure and ground state.", "Learned potentials relaxed some other structures of this formula and put them higher, and DFT didn't calculate them, so one may still be lower."]}, "run_times": {"this_property": ["Our DFT code, r²SCAN single point with density of states (12 atoms, 100 k-points, 800-point k-mesh for the density of states): 18 s on 16 vCPUs (AMD EPYC)."]}}